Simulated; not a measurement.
{"formula": "Cd2P6O17", "space_group": "P2_1/c", "property": "point defect", "of": {"defect": "Cl on O's site", "site": ["O", "4e", 0.4503, 0.6396, 0.5841]}, "method": {"name": "r²SCAN supercell at one k-point, searched from several starting structures in PBEsol, relaxed in VASP, given its energies by single points in our DFT code, corrected for its size, and set against HSE06's band edges", "program": "VASP 6.6.1 for the supercells' structures, with our DFT code for their energies, our DFT code for the band edges and the permittivity, and pydefect 0.10.1 for the correction", "known_error": "Twenty donors' levels were 0.15 eV from measured ones on average, but the seven deeper than 0.1 eV were 0.4 off and the worst 1.4; formation energies were 0.5 eV off for Schottky and Frenkel pairs, nearly all in halides, and a like calculation of neutral oxygen vacancies was 0.8 eV off. All those tests but the oxygen vacancies' had VASP's energies for the supercells, and not our DFT code's. The cells weren't relaxed again in our DFT code, which would usually change the energies only slightly. A capture's relaxation and emission peak are more sensitive to that."}, "notes": ["The remaining notes are on the crystal's structure and ground state.", "The gap in r²SCAN is typically 20 to 30% too narrow, by our tests."], "caution": "Some of these results are doubtful; see the notes after them.", "values": {"host_band_gap_eV": 6.45, "stable_charges": [1, -1], "transition_levels": [{"charges": "+1/-1", "above_valence_band_eV": 3.84, "below_conduction_band_eV": 2.6}], "formation_energy_with_fermi_level_at_valence_band_top_eV": {"+1": -2.24, "0": 2.04, "-1": 5.45}, "formation_energy_with_fermi_level_in_mid_gap_eV": 0.98, "growth_for_these_energies": {"favours_the_defect": "most", "chemical_potentials_from_elements_at_0_K_eV": {"Cl": -1.25, "O": -2.99}, "in_equilibrium_with": ["elemental P", "solid CdP₂O₆ from the Materials Project", "solid CdP₄O₁₁ from the Materials Project", "solid CdCl₂ from the Materials Project"]}, "capture_of_a_carrier": {"charge_before": -1, "captures": "hole", "zero_phonon_line_eV": 3.41, "relaxation_energy_eV": 1.77, "mean_phonon_energy_meV": null, "huang_rhys_factor": null, "classical_barrier_to_nonradiative_capture_eV": null, "emission_peak_if_radiative_eV": 1.64, "emission_width_at_300_K_eV": 0.8}}, "structure": {"cell": {"a": 5.518, "b": 18.145, "c": 7.64, "beta": 111.66}, "sites": [["Cd", "4e", 0.4042, 0.0722, 0.6421], ["P", "4e", 0.0064, 0.0299, 0.1948], ["P", "4e", 0.2123, 0.6773, 0.0269], ["P", "4e", 0.2354, 0.6689, 0.4216], ["O", "2a", 0, 0, 0], ["O", "4e", 0.0115, 0.1178, 0.1578], ["O", "4e", 0.0136, 0.1275, 0.5345], ["O", "4e", 0.1019, 0.7402, 0.4605], ["O", "4e", 0.2392, 0.5117, 0.279], ["O", "4e", 0.2654, 0.0113, 0.3423], ["O", "4e", 0.3228, 0.6875, 0.2538], ["O", "4e", 0.442, 0.6651, 0.9751], ["O", "4e", 0.4503, 0.6396, 0.5841]], "relaxed_in": "r²SCAN", "starting_structure": "a measured one from the Crystallography Open Database"}, "ground_state": {"method": "r²SCAN", "program": "our DFT code", "energy_above_hull_meV_per_atom": 2, "magnetic_order": "none"}, "notes_on_the_results": {"notes": ["By its imaginary polar vibration the perfect crystal would distort at 0 K, and these numbers are for the undistorted form.", "Charges from +1 to −1 were calculated, in a supercell of 150 atoms whose images lie 10.9 Å apart. There, at one mean-value k-point, away from Γ, VASP relaxed 13 defect structures with PBEsol, and then, with r²SCAN, the best at each charge that the defect held. A relaxation stops, often at its first step in the second functional, once it is predicted to gain under 4 meV more in the first or 8 meV in the second, and that gain is counted. One that runs out of steps may have up to 50 meV left. The size correction (after Kumagai and Oba) uses a static permittivity taken as 4.6 to 8.6 by axis. In our DFT code's perturbation theory with r²SCAN a polar vibration is imaginary, at 31i cm⁻¹, so the crystal has no static permittivity of its own, and that vibration is taken as real and very soft. Of three sites it is on the one that is lowest at a charge of +1, by 0.43 and 0.63 eV in PBEsol. Its other charges were started only there, and on another site its levels may differ. Of the nine sites that O has, only three were calculated.", "Aligned by the mean electrostatic potential, HSE06's valence-band top lies 0.85 eV below r²SCAN's, and its conduction-band bottom 0.38 eV above r²SCAN's, whose gap is 5.21 eV with the supercell's settings. Unless it is said below, a deep level stays put while those edges move, so its depth changes by that edge's shift.", "The formation energies and levels are from single points in our DFT code with r²SCAN, at the same k-point, on the structures that VASP relaxed: the perfect cell's and the defect's at charges of +1, 0 and −1. The elements' energies are our DFT code's too, as the chemical potentials are. The structures, the spins, the orbitals that decide which states count and the relaxation that follows a capture are VASP's. So are r²SCAN's own gap and band edges above, and the energy by which the perfect crystal traps a carrier, which therefore compares only roughly with the energies here.", "The level (+1/−1) takes more than one electron at once (negative U), and there the charge 0 lies 0.44 eV higher.", "At a charge of +1, it has 1 P at 1.95 Å, where O had 1 P at 1.46 Å, and lies 0.6 Å off the site. At a charge of −1, it has 1 Cd at 2.46 Å, where O had 1 P at 1.46 Å and 1 Cd at 2.30 Å (of which 1 P is now 3.72 Å away), and lies 1.1 Å off the site, and one P atom has moved 1.6 Å away from the defect's site.", "These energies put the crystal 2 meV per atom above its competing phases of other formulas, which is within the functional's error, so it is taken as level with them, which narrows the chemical potentials' range or fixes them.", "At a charge of −1 the defect can capture a hole from the valence-band top, which frees 3.41 eV. The atoms then rearrange, by 11.1 amu^½ Å in mass-weighted distance, and give 1.77 eV to phonons, so the emission peaks at 1.64 eV. Of that relaxation, 0.32 eV is the correction for the cell's size, mostly for the ions' polarisation beyond it. The motion and its forces are only those within the cell. An atom moves by 1.5 Å or more, so that distance is too long if a like site lies nearer. By the forces that set off that motion, the phonons' mean energy is 47 meV, and so the Huang–Rhys factor is 37. That makes the band 0.68 eV wide at half its height in the cold, and 0.80 eV at 300 K. The two states' parabolas cross 0.38 eV up, which is the classical barrier to capture without light. Any error in HSE06's gap passes into these energies. This capture is at the level (0/−1), 3.41 eV above the valence-band top and 3.04 eV below the conduction-band bottom. That isn't among the levels above, since the state at a charge of 0 misses being stable by 0.44 eV where it comes nearest. In that state, with one unpaired electron and 91% of the atoms' spin on one P, one Cl and one O, it has 1 P at 2.27 Å and 1 Cd at 2.81 Å, where O had 1 P at 1.46 Å and 1 Cd at 2.30 Å, and lies 1.2 Å off the site. One pair of parabolas doesn't describe so long a move, so the phonons' energy, the Huang–Rhys factor and the barrier can't be trusted. The hole is taken from its band's edge, though by this method it first traps itself in this crystal, by 1.11 eV, which would lower the zero-phonon line by as much. In our tests in GaN, this method's emission peaks were 0.15 to 0.9 eV too low.", "Cl₂ and O₂ are taken as no richer than at 1000 K and 1 bar, and all else is at 0 K. With the Fermi level less than 2.24 eV above the valence-band top, or less than 1.00 eV below the conduction-band bottom, its energy is below zero, so it would form until it had pushed the Fermi level back. The supercell's shape and volume were held, and the strain around this Cl reaches its images, so the formation energies may be too high or too low.", "Only the nearest neighbours are listed, so longer bonds may be left out. HSE06 often makes so wide a gap too narrow, by a few tenths of an eV or, in the widest, by over 2 eV, so levels may lie further from one edge or both than is given, and one just inside the true gap may be missed. The edges' error also passes into the formation energies of charged states, and of those with a shallow or localised carrier."]}, "run_times": {"this_property": ["Our DFT code, r²SCAN single point (50 atoms, 16 k-points): 8 s on 16 vCPUs (AMD EPYC).", "Our DFT code, HSE06 single point with band energies (50 atoms, 10 k-points, bands at 3 k-points): 4.5 min on 32 vCPUs (Intel Xeon).", "Our DFT code, r²SCAN single point with band energies (50 atoms, 24 k-points, bands at 4 k-points): 15 s on 16 vCPUs (AMD EPYC).", "Our DFT code, r²SCAN DFPT Γ-point phonons, permittivity and Born charges with their ground state (50 atoms, 16 k-points, further k-points of its own for the field's response): 6.1 min on 16 vCPUs (Intel Xeon).", "pydefect, finite-size charge corrections, 13 runs: 2 to 3 s each on 4 vCPUs (AMD EPYC), summing to 34 s.", "Our DFT code, r²SCAN single point, 4 runs (150 atoms, 1 k-point): from 74 s (charged cell) to 2.2 min (spin-polarised) on 4 vCPUs (Intel Xeon), summing to 6.3 min.", "Its runs, timed or not, include those on the perfect crystal, and any on an element, but not those behind its hull of competing phases."]}}